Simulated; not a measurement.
{"formula": "MnRuP", "space_group": "Pnma", "property": "plasma frequency and Fermi velocity", "method": {"name": "r²SCAN", "program": "The DFT code and BoltzTraP2 26.3.1", "known_error": "In our tests on 28 metals, its plasma frequencies missed the measured ones by 13% in the median and were mostly too high, most of all in the magnets Fe and FeSn, at 1.7 and 2.6 times the measured."}, "notes": ["BoltzTraP2 interpolated the bands from 3616 irreducible k-points. The sums over the Fermi surface are at 300 K, without spin–orbit coupling, averaged over magnetic domains. The plasma frequency is Drude's, unscreened. All electrons are taken to have one mean free path λ, which isn't calculated. Correlations that make electrons heavier are left out.", "These are the figures of the magnetic order that is given, and can change much with that order.", "The remaining notes are on the crystal's structure and ground state.", "r²SCAN can give a metal moments that are too large, or that the real one lacks, and can choose the wrong order.", "r²SCAN's large moments on Mn made several metals' volumes over 5% too large in our tests."], "caution": "Some of these results are doubtful; see the notes after them.", "structure": {"cell": {"a": 6.225, "b": 3.721, "c": 6.99}, "sites": [["Mn", "4c", 0.0232, 0.25, 0.1677], ["Ru", "4c", 0.1564, 0.25, 0.5637], ["P", "4c", 0.2826, 0.25, 0.8714]], "relaxed_in": "r²SCAN", "starting_structure": "a calculated one, made by putting other elements into a structure from the Materials Project or the Crystallography Open Database and relaxing it with the learned potential PET-OMat"}, "values": {"plasma_frequency_eV": 0.38, "rms_fermi_velocity_1e5_m_per_s": 1.56, "resistivity_times_mean_free_path_1e-16_ohm_m2": 600, "lowest_plasma_frequency_eV": 0.25, "highest_plasma_frequency_eV": 0.44, "resistivity_times_mean_free_path_along_best_axis_1e-16_ohm_m2": 467, "resistivity_times_mean_free_path_along_worst_axis_1e-16_ohm_m2": null}, "ground_state": {"method": "r²SCAN", "program": "dft", "energy_above_hull_meV_per_atom": 0, "magnetic_order": "antiferromagnetic"}, "notes_on_the_results": {"notes": ["The plasma frequency is 0.44 eV along a, 0.41 along c and 0.25 along b, with a root mean square of 0.38. On their own k-mesh, these sums have 0.030 states per eV and atom at the Fermi level.", "The resistivity times λ is 467 × 10⁻¹⁶ Ω m² along a, 519 along c and 1100 along b, with a harmonic mean of 600. A product of over 999 isn't given as a value, since it is only rough, and the k-mesh's noise can make it far too low.", "In this method it has few carriers, whose number rests on a slight overlap of the bands, so these figures are only rough.", "The remaining notes are on the crystal's structure and ground state.", "The ground state's bands, in r²SCAN, touch or overlap only slightly, and that functional can close a real gap."]}, "run_times": {"this_property": ["r²SCAN single point with band energies, 22 runs (24 atoms, 294 k-points, spin-polarised): from 81 s (bands at 72 k-points) to 3.4 min (bands at 320 k-points) on 16 vCPUs, summing to 44 min.", "BoltzTraP2, band interpolation and Boltzmann transport, 4 runs (24 atoms, 18 bands): from 4 s (476 irreducible k-points) to 9 s (1,312 irreducible k-points) on 4 vCPUs (Intel Xeon), summing to 25 s.", "BoltzTraP2, band interpolation and Boltzmann transport (24 atoms, 18 bands, 3,616 irreducible k-points): 39 s on 32 vCPUs (AMD EPYC).", "Together these used 12 vCPU-hours."]}}